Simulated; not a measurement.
{"formula": "Sr2CaMoO6", "space_group": "Pmmn", "property": "surface energy and band edges", "of": {"face": "(0 1 0)", "terminations": ["half a plane of SrO, with SrO at 0.26 Å beneath it as cut", "half a plane of SrO, with CaMoO4 at 1.92 Å beneath it as cut"]}, "method": {"name": "r²SCAN on a slab", "program": "dft"}, "notes": ["The cut leaves half of one plane on each side, and a face that ends in a whole plane can have very different values.", "The cut breaks 20.2 Sr–O (2.56 to 2.88 Å), 4.3 Ca–O (2.23 Å) and 1.4 Mo–O (1.90 Å) bonds per nm², besides 11.6 Sr–O (3.34 to 3.47 Å) contacts, for the two new faces together.", "The slab's two sides differ, so its energy and stress are their means, and any pair of numbers is in the order of the terminations.", "The slab is bare and stoichiometric. A learned potential (PET-OMat) chose its cut and starting positions, from which r²SCAN relaxed it, with its middle held.", "The remaining notes are on the crystal's structure and ground state.", "A real form can lie above another if it is made at high pressure or temperature. DFT can also misrank two forms, as r²SCAN puts rutile above anatase, and hcp Co above bcc.", "The gap in r²SCAN is typically 20 to 30% too narrow, by our tests."], "caution": "Some of these results are doubtful; see the notes after them.", "values": {"mean_surface_energy_J_per_m2": null, "ionisation_energy_eV": null, "electron_affinity_eV": null}, "structure": {"origin_choice": 2, "cell": {"a": 5.759, "b": 8.22, "c": 6.008}, "sites": [["Sr", "4e", 0.25, 0.0132, 0.2032], ["Ca", "2a", 0.25, 0.25, 0.7278], ["Mo", "2b", 0.25, 0.75, 0.7586], ["O", "4e", 0.25, 0.5188, 0.7787], ["O", "4f", 0.5058, 0.25, 0.4444], ["O", "4f", 0.5202, 0.25, 0.9977]], "relaxed_in": "r²SCAN", "starting_structure": "a calculated one from the Materials Project", "slab": {"atoms": 80, "thickness_A": 16.4, "surface_cell": {"a": 8.32, "b": 8.32, "gamma": 87.6}}}, "ground_state": {"method": "r²SCAN", "program": "dft", "energy_above_hull_meV_per_atom": 63, "magnetic_order": "none"}, "notes_on_the_results": {"notes": ["More than 3.5 Å below the face, neighbouring atoms move 1.6 Å against each other as the slab relaxes, so it may no longer be a piece of this crystal. So its figures are unreliable, and none is given as a value.", "The remaining notes are on the crystal's structure and ground state.", "The crystal's relaxation began in space group Pmm2 with 20 atoms in the primitive cell, and ended within 0.03 Å of the higher symmetry of space group Pmmn.", "The crystal lies 63 meV per atom above another structure of this formula, a measured one (COD 1536764) in space group P2_1/c."], "on_the_method": {"known_error": "None applies, since it gives no value."}}, "run_times": {"this_property": ["The learned potential PET-OMat, first guess at the structure, which DFT may not use (20 atoms): 10 s on 4 vCPUs (AMD EPYC).", "The learned potential PET-OMat, screening and relaxations of candidate slabs, 3 runs (at most 128 atoms): from 91 s (1 face) to 14 min (12 faces) on 16 vCPUs (AMD EPYC), summing to 20 min.", "r²SCAN relaxation in a fixed cell, 9 runs (cell with vacuum): from 24 s (40 atoms, 6 k-points, 7 steps) to 56 s (60 atoms, 9 k-points, 12 steps) on 16 vCPUs (AMD EPYC), summing to 5.4 min.", "r²SCAN single point, 14 runs: from 14 s (40 atoms, 12 k-points, cell with vacuum) to 1.9 min (60 atoms, 63 k-points, cell with vacuum) on 16 vCPUs (AMD EPYC), summing to 9.3 min.", "r²SCAN single point, 7 runs: from 13 s (20 atoms, 48 k-points) to 45 s (40 atoms, 4 k-points, cell with vacuum) on 4 vCPUs (AMD EPYC), summing to 3.3 min.", "r²SCAN single point with band energies, 4 runs (60 atoms, cell with vacuum): from 53 s (12 k-points, bands at 22 k-points) to 67 s (16 k-points, bands at 22 k-points) on 16 vCPUs (AMD EPYC), summing to 3.9 min.", "r²SCAN single point with band energies, 2 runs (20 atoms, bands at 1 k-point): 10 s (24 k-points) and 13 s (32 k-points) on 4 vCPUs (AMD EPYC).", "HSE06 single point with band energies (20 atoms, 32 k-points, bands at 2 k-points): 26 s on 16 vCPUs (AMD EPYC).", "HSE06 single point, 3 runs (40 atoms, cell with vacuum): from 32 s to 41 s (both of those: 4 k-points) on 16 vCPUs (AMD EPYC), summing to 1.9 min.", "Together these used 11 vCPU-hours.", "These runs were for 5 cuts of its faces together."]}}